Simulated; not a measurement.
{"step": "H in the O vacancy → the vacancy + H on a nearby anion, in a cell of charge +1", "site": "a vacancy of O", "place": "2.0 Å into the amorphous Al₂O₃ from interface 1, amorphous InGa₃Zn₂O₈ under amorphous Al₂O₃", "stack": "amorphous Al₂O₃ on amorphous InGa₃Zn₂O₈", "series": ["the reactions of one O vacancy (at O122, a vacancy of O) in a stack of amorphous Al₂O₃ on amorphous InGa₃Zn₂O₈, by the reagent", "the step H in the O vacancy → the vacancy + H on a nearby anion, in a cell of charge +1, at the O vacancy of amorphous Al₂O₃ in a stack of amorphous Al₂O₃ on amorphous InGa₃Zn₂O₈, by its depth at interface 1, amorphous InGa₃Zn₂O₈ under amorphous Al₂O₃", "H in the O vacancy → the vacancy + H on a nearby anion, in a cell of charge +1, at the vacancy that O122 leaves in a stack of amorphous Al₂O₃ on amorphous InGa₃Zn₂O₈, and in stacks made from the same glass, by the channel's share of In among In and Ga"], "model": "The clean cell has 270 atoms and is 11.0 × 11.0 Å in the plane. It repeats 14 Å of amorphous InGa₃Zn₂O₈ and 11 Å of amorphous Al₂O₃, with no vacuum. The periodic stack has 14 Å of amorphous InGa₃Zn₂O₈ and 11 Å of amorphous Al₂O₃, with two abrupt interfaces and no hydrogen. Both glasses were melted and quenched together, with walls to keep their cations from mixing, on the learned potential NEP89, and then annealed on the learned potential PET-MAD, while a restraint kept the layers from polarising along the normal. This one was chosen from 8 that r²SCAN relaxed, by their energies, gaps, built-in fields and odd coordinations. It was quenched as InGaZnO₄, and Ga then replaced half of the In, evenly in depth and on the sites with fewer neighbours. r²SCAN aged it by keeping whichever of 1022 local disturbances lowered it, and relaxed its atoms and its period at a fixed area. The glass rearranged on that replacement, with atoms moving by up to 2.2 Å, so a site may have other neighbours than in the InGaZnO₄ stack. It is one model of many possible local structures.", "method": "Plane-wave PAW DFT in our DFT code, with waves that fade out about a cutoff of 510 eV and end at 561, the one k-point (¼, ¼, ¼) and 0.01 eV of Gaussian smearing. A model of springs sketched routes for this step, with its possible partners and the sides from which they meet. A learned potential followed those, and proposed 4 routes. The meta-GGA r²SCAN took a single point at each one's top, and relaxed the ends of the lowest 3, with all atoms free in a fixed lattice. It ran a climbing-image nudged elastic band of five inner images on 1 of them. The screened hybrid HSE06 then relaxed that route's ends and band again. The values in the double range-separated hybrid HISS are single points on HSE06's structures. A charge's periodic images are removed by this study's own solution of Komsa and Pasquarello's model for layered dielectrics. A band edge is the bulk's in the same functional, lined up by the potential in its layer. Every functional's start, top and end were solved with a search for lower electronic states. This is one step at one site of one model, and another mechanism can be lower. The energies have no vibrations, tunnelling or temperature.", "known_errors": "Against 10 measured activation energies of H₂'s reaction with dangling bonds and of the H's loss, with zero-point terms, HSE06 was 0.35 eV off on average (16% of their size). That missed our marks, but beat predicting no change between like cases. The others' mean misses were: HISS 0.36 eV (17%), r²SCAN 0.39 eV (18%). At the Si and Ge of a channel, its barriers counted from H₂ in the gas were on average 0.33 eV too low (21%), and its energies to free an H atom 0.48 eV too high (18%). Some of the measured barriers count from H₂ dissolved in the oxide, which could move that first error by 0.1 eV (6%) either way. Those are all in Si, SiGe, SiC or SiO₂, and no other material's, passivant's or step's energy was checked. In 162 cases drawn at random, a wider search from another seed found a top over 0.1 eV lower in r²SCAN for 11, by up to 1.05 eV (65% of its barrier). In 124 cases, VASP's r²SCAN barrier on the same structures differed by 0.01 eV on average (0.9%).", "notes": ["In r²SCAN another route's end, with the products placed otherwise, lies 0.26 eV under this one's, so the barrier from there is that much higher.", "The two paths differ in whether O82–Al149 and O82–Al176 change, so some of the functionals' spread may come from that."], "conventions": "The reaction energy is the end's less the start's. Each is this route's own local minimum, with the reactants or the products side by side, and their lowest form can lie well under it. Atoms keep their numbers in the clean stack, but for added ones and the site's own H, which follow those, and z runs across the layers. Each near atom is given in one periodic image, so a bond may cross the cell's edge. An IAO charge is an atom's charge in our DFT code's intrinsic atomic orbitals. This thin cell's gap is wider than the bulk's, so it can hold a carrier on atoms that it would leave in a thick layer.", "bonds_in_HSE06": {"broken": ["O82–Al149", "Al150–O236", "Al178–H271", "Al183–H271"], "formed": ["O82–Al176", "O225–H271"]}, "barrier_eV": {"HSE06": 2.4, "HISS": 2.73, "r²SCAN": 2.42}, "reverse_barrier_eV": {"HSE06": 0.95, "HISS": 1.04, "r²SCAN": 0.89}, "reaction_energy_eV": {"HSE06": 1.44, "HISS": 1.69, "r²SCAN": 1.53}, "agreement_of_the_functionals": {"spread_of_the_barrier": "0.33 eV, or 14% of HSE06's barrier", "all_give_the_reaction_energy_one_sign": true}, "paths": {"HSE06": {"distance_along_it_angstrom": [0.0, 0.48, 0.98, 1.52, 2.28, 2.95, 3.61], "uncorrected_energy_eV": [0.0, 0.21, 1.21, 2.4, 1.85, 1.48, 1.44], "lengths_angstrom": {"Ga25–H271": [2.59, 2.4, 2.22, 2.13, 2.31, 2.41, 2.44], "O82–Al149": [2.11, 2.15, 2.13, 2.11, 2.11, 2.14, 2.55], "O82–Al176": [2.54, 2.53, 2.55, 2.56, 2.57, 2.54, 2.2], "Al150–O236": [2.13, 2.23, 2.24, 2.26, 2.3, 2.31, 2.46], "Al178–H271": [1.73, 1.76, 1.8, 2.06, 2.33, 2.41, 2.43], "Al183–H271": [1.75, 1.91, 2.32, 2.67, 3.34, 3.79, 3.9], "O225–H271": [2.63, 2.33, 1.84, 1.21, 0.99, 1.03, 1.02]}}, "r²SCAN": {"distance_along_it_angstrom": [0.0, 0.53, 1.11, 1.67, 2.26, 2.91, 3.48], "uncorrected_energy_eV": [0.0, 0.13, 1.25, 2.41, 2.03, 1.6, 1.51], "lengths_angstrom": {"Ga25–H271": [2.57, 2.41, 2.19, 2.11, 2.25, 2.39, 2.43], "Al150–O236": [2.21, 2.53, 2.55, 2.55, 2.57, 2.57, 2.61], "Al178–H271": [1.73, 1.76, 1.8, 2.07, 2.29, 2.42, 2.43], "Al183–H271": [1.75, 1.84, 2.33, 2.71, 3.23, 3.71, 3.89], "O225–H271": [2.62, 2.4, 1.83, 1.2, 1.0, 1.01, 1.03]}}}, "hydrogen's_vibrations_in_r²SCAN": {"moving_atoms_with_all_others_held": ["H271"], "harmonic_modes_per_cm": {"start": [794, 1164, 1594], "top": ["1119i", 1069, 1238], "end": [1128, 1373, 2361]}, "zero_point_energy_to_add_eV": {"barrier": {"H": -0.077, "D": -0.055}, "reverse_barrier": {"H": -0.158, "D": -0.112}, "reaction_energy": {"H": 0.081, "D": 0.057}}}, "rates": {"about": "Estimates as (kT/h) exp(−barrier/kT), with any zero-point term above, and with no entropy or tunnelling. They are for atoms that already lie as at that end, so the supply of a reactant isn't in them. A barrier under 0.15 eV has none, nor has a path with no top between its ends, or an end that is held or that lies over a dip. The isotope ratio is from the harmonic partition functions of the modes above. An error of 0.1 eV is a factor of 18 at 125 °C, and of 6 at 400 °C.", "forward at 125 °C": {"log10_per_second": {"HSE06": -16.5, "HISS": -20.7, "r²SCAN": -16.7}, "spread_in_decades": 4.2, "rate_over_that_with_D_for_every_moving_H": 2.0}, "forward at 400 °C": {"log10_per_second": {"HSE06": -4.2, "HISS": -6.7, "r²SCAN": -4.4}, "spread_in_decades": 2.5, "rate_over_that_with_D_for_every_moving_H": 1.6}, "reverse at 125 °C": {"log10_per_second": {"HSE06": 2.9, "HISS": 1.8, "r²SCAN": 3.7}, "spread_in_decades": 1.9, "rate_over_that_with_D_for_every_moving_H": 3.8}, "reverse at 400 °C": {"log10_per_second": {"HSE06": 7.2, "HISS": 6.5, "r²SCAN": 7.7}, "spread_in_decades": 1.2, "rate_over_that_with_D_for_every_moving_H": 2.2}}, "electrons_in_HSE06": {"gap of amorphous InGa₃Zn₂O₈, eV": 2.86, "start": {"iao_charges": {"H271": -0.27, "Al183": 1.29, "Al178": 1.26, "Ga25": 1.13, "O225": -0.78}}, "top": {"iao_charges": {"H271": 0.2, "Al183": 1.08, "Al178": 1.0, "Ga25": 1.1, "O225": -0.73}, "localised orbitals over the valence edge of amorphous InGa₃Zn₂O₈": [{"eV": 1.18, "spin": "both", "filling": 1.0, "largest_shares": {"H271": 0.25, "Al183": 0.14, "Al178": 0.13, "O225": 0.11}}]}, "end": {"iao_charges": {"H271": 0.37, "Al183": 1.1, "Al178": 1.05, "Ga25": 0.88, "O225": -0.69}, "localised orbitals over the valence edge of amorphous InGa₃Zn₂O₈": [{"eV": 1.08, "spin": "both", "filling": 1.0, "largest_shares": {"Al178": 0.18, "Al183": 0.17, "Ga25": 0.16, "O199": 0.06}}, {"eV": 4.97, "spin": "both", "filling": 0.0, "largest_shares": {"Ga25": 0.17, "Al178": 0.08, "Al183": 0.07, "O229": 0.04}}]}}, "ends_in_HSE06": {"start": [{"atom": "H271", "bonds_angstrom": {"Al178": 1.735, "Al183": 1.752}, "bond_angles_degrees": [121.1]}, {"atom": "Al183", "bonds_angstrom": {"O199": 1.724, "O205": 1.735, "O220": 1.747, "H271": 1.752}, "bond_angles_degrees": [99.1, 99.4, 107.4, 109.4, 112.2, 126.2]}, {"atom": "Al178", "bonds_angstrom": {"O262": 1.713, "O264": 1.715, "H271": 1.735, "O101": 1.764}, "bond_angles_degrees": [101.9, 102.1, 109.4, 111.1, 113.6, 117.8]}, {"atom": "Ga25", "bonds_angstrom": {"O117": 1.871, "O229": 1.892, "O225": 1.901, "O106": 1.95}, "bond_angles_degrees": [88.8, 94.2, 113.9, 114.8, 120.6, 120.6]}, {"atom": "O225", "bonds_angstrom": {"Al146": 1.887, "Ga25": 1.901, "Ga7": 1.905}, "bond_angles_degrees": [110.2, 116.2, 130.1]}], "end": [{"atom": "H271", "bonds_angstrom": {"O225": 1.024}}, {"atom": "Al183", "bonds_angstrom": {"O205": 1.736, "O220": 1.756, "O199": 1.762, "Al178": 2.804}, "bond_angles_degrees": [75.7, 104.6, 107.5, 110.0, 121.5, 135.3]}, {"atom": "Al178", "bonds_angstrom": {"O262": 1.743, "O264": 1.765, "O101": 1.799, "Al183": 2.804}, "bond_angles_degrees": [92.8, 95.9, 105.0, 110.3, 115.1, 135.5]}, {"atom": "Ga25", "bonds_angstrom": {"O117": 1.931, "O229": 1.938, "O106": 2.026, "O225": 2.258}, "bond_angles_degrees": [81.5, 81.8, 106.9, 115.8, 120.1, 124.2]}, {"atom": "O225", "bonds_angstrom": {"H271": 1.024, "Ga7": 1.942, "Al146": 1.959, "Ga25": 2.258}, "bond_angles_degrees": [87.6, 95.4, 108.5, 115.5, 115.6, 124.6]}]}, "near_atoms_in_HSE06_angstrom": {"start": {"H271": [-0.62, 0.71, 0.83], "O225": [1.12, -0.45, -0.77], "Al178": [-2.14, 0.23, 0.14], "Ga25": [1.16, 1.45, -0.91], "Al146": [1.48, -1.57, 0.7], "O264": [-1.91, -0.53, -1.38], "O115": [-0.22, -2.33, 0.84], "Al183": [-0.55, 1.65, 2.31], "O106": [-0.37, 2.42, -1.63], "Ga7": [1.34, -1.41, -2.4], "O262": [-2.76, -0.81, 1.34], "O229": [2.03, 2.3, 0.54], "Ga14": [-1.75, -2.33, -1.69], "O133": [3.21, -0.92, 0.72], "O101": [-2.94, 1.79, -0.1], "O220": [0.93, 1.22, 3.13], "O117": [1.92, 1.45, -2.61], "O84": [0.0, -2.68, -2.28], "O205": [-0.4, 3.24, 1.63], "O199": [-1.94, 1.01, 3.1], "O113": [1.83, -3.28, 0.08], "O119": [3.11, -2.19, -2.23], "O134": [1.03, 4.43, -0.7], "Al150": [-2.08, -0.63, 4.27], "Ga8": [3.69, 1.95, -2.53], "Al149": [2.66, 4.51, -1.44], "O82": [3.35, 4.71, 0.55], "O236": [-2.15, -1.84, 6.03], "Al176": [3.78, 4.74, 3.05]}, "top, those over 0.1 Å from the start": {"H271": [0.0, 0.0, 0.0], "O225": [0.97, -0.39, -0.61], "Ga25": [1.12, 1.6, -0.85], "Al146": [1.49, -1.62, 0.84], "Al183": [-0.5, 1.54, 2.13]}, "end, those over 0.1 Å from the start": {"H271": [0.01, -0.7, -0.93], "O225": [1.03, -0.68, -0.83], "Al178": [-1.9, 0.34, 0.16], "Ga25": [0.86, 1.57, -0.6], "Al146": [1.51, -1.66, 0.79], "O264": [-1.51, -0.6, -1.28], "Al183": [-0.43, 1.63, 2.16], "O106": [-0.51, 2.6, -1.67], "Ga7": [1.4, -1.59, -2.5], "O262": [-2.71, -0.77, 1.22], "O229": [2.09, 2.37, 0.66], "Ga14": [-1.7, -2.42, -1.69], "O117": [1.75, 1.53, -2.31], "O84": [0.04, -2.81, -2.31], "O199": [-1.85, 1.02, 3.0], "Al150": [-2.03, -0.55, 4.14], "Ga8": [3.55, 1.99, -2.44], "Al149": [2.55, 4.47, -1.58], "O82": [3.37, 4.73, 0.82], "O236": [-2.15, -1.91, 6.19]}}, "run_times": ["r²SCAN relaxation in our DFT code (270 atoms): 85 s on 16 vCPUs (AMD EPYC).", "r²SCAN single point with a search for lower states in our DFT code, 4 runs (270 atoms): 137 to 446 s each on 16 vCPUs (AMD EPYC).", "sketches of the reaction's routes from a model of springs: 5 s on 2 vCPUs (AMD EPYC).", "searches for saddles and their ends with a learned potential, and not DFT (270 atoms): 42 s on one shared H100.", "r²SCAN single point in our DFT code, 4 runs (270 atoms): 58 to 73 s each on 16 vCPUs (AMD EPYC).", "r²SCAN relaxation of a reaction's end in our DFT code, 6 runs (270 atoms): 103 to 190 s each on 16 vCPUs (AMD EPYC, Intel Xeon).", "r²SCAN elastic band in our DFT code (270 atoms): 965 s on 16 vCPUs (AMD EPYC).", "HSE06 relaxation in our DFT code (270 atoms): 25 s on one H200.", "HSE06 single point with a search for lower states in our DFT code (270 atoms): 588 s on 32 vCPUs (AMD EPYC).", "HSE06 relaxation of a reaction's end in our DFT code (270 atoms): 19 s on one H100.", "HSE06 relaxation of a reaction's end in our DFT code (270 atoms): 18 s on one H200.", "HSE06 elastic band in our DFT code (270 atoms): 96 s on one H200.", "HSE06 single point with a search for lower states in our DFT code (270 atoms): 38 s on one H100.", "HSE06 single point with a search for lower states in our DFT code, 2 runs (270 atoms): 39 to 43 s each on one H200.", "HISS single point with a search for lower states in our DFT code, 2 runs (270 atoms): 54 to 66 s each on one H200.", "HISS single point with a search for lower states in our DFT code (270 atoms): 559 s on 32 vCPUs (AMD EPYC).", "HISS single point with a search for lower states in our DFT code (270 atoms): 59 s on one H100.", "r²SCAN displacements of hydrogen in our DFT code, 3 runs (270 atoms): 254 to 296 s each on 16 vCPUs (AMD EPYC)."]}